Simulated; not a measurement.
{"formula": "PbInBr3", "space_group": "P2_1/m", "property": "relaxed structure and formation energy", "method": {"name": "r²SCAN+rVV10", "program": "dft"}, "notes": ["A learned potential took the relaxation's first steps, and DFT finished it. No distortion of lower symmetry was looked for, except any that an order of spins or orbitals brings, so the crystal may be unstable against one.", "The values with spin–orbit coupling rest on a further run, with no atom moved. All the others leave it out. In our tests on four compounds of Pb, formation energies lay 0.12 eV per atom below measured enthalpies on average without the coupling, and 0.03 below with it.", "The hull is built from a list of measured and predicted phases of these elements, in the same method. Most of those were relaxed by a learned potential and then loosely by DFT, which in a few left the potential's cell as it was.", "Without spin–orbit coupling, which lowers free atoms of Tl, Pb, Bi and Po, the cohesive energy is too high.", "A label such as Br1 counts that element's sites, in the structure's order.", "The formation energy is relative to fcc Pb, fcc In and solid Br₂.", "Without spin–orbit coupling, the gap in r²SCAN+rVV10 of a halide of Tl or Pb is typically about 10% too narrow.", "With spin–orbit coupling a gap in r²SCAN+rVV10 is usually too narrow, so it needn't be nearer the real one than the gap without."], "values": {"formation_energy_eV_per_atom": -0.889, "energy_above_hull_meV_per_atom": 47, "cohesive_energy_eV_per_atom": 2.93, "band_gap_eV": 2.33, "gap_is_direct": false, "least_direct_gap_eV": 2.36, "density_g_per_cm3": 5.3, "volume_Å3_per_atom": 35.18, "magnetic_order": "none", "formation_energy_with_spin_orbit_eV_per_atom": -0.831, "band_gap_with_spin_orbit_eV": 2.01, "least_direct_gap_with_spin_orbit_eV": 2.04, "dimensions_of_bonding": 3, "is_polar": false, "nearest_neighbours_Å": {"Pb–Br": 2.92, "In–Br": 3.14}, "neighbours": {"Pb": "6 Br at 2.92 to 3.14 Å [PbBr₆ octahedron, angles 86 to 100°]", "In": "7 Br at 3.14 to 3.56 Å [1 more Br at 3.80 Å]", "Br1": "3 Pb (2 at 3.11 and 1 at 3.14 Å) and 2 In at 3.56 Å", "Br2": "1 Pb at 2.92 Å and 3 In (2 at 3.14 and 1 at 3.30 Å)", "Br3": "2 Pb at 2.98 Å (96° apart) and 2 In at 3.45 Å"}, "lowest_mixture_of_other_formulas": [{"formula": "Pb2InBr5", "space_group": "P2_1/c", "share_of_atoms": 0.8, "formation_energy_eV_per_atom": -0.985, "structure_is_by_analogy": true}, {"formula": "InBr", "space_group": "Cmcm", "share_of_atoms": 0.2, "formation_energy_eV_per_atom": -0.741, "structure_is_from": "the Materials Project"}], "energy_above_that_mixture_meV_per_atom": 47}, "structure": {"cell": {"a": 8.664, "b": 4.417, "c": 9.234, "beta": 95.36}, "sites": [["Pb", "2e", 0.1619, 0.25, 0.1583], ["In", "2e", 0.6296, 0.25, 0.3017], ["Br", "2e", 0.087, 0.25, 0.8188], ["Br", "2e", 0.3021, 0.25, 0.4586], ["Br", "2e", 0.618, 0.25, 0.8892]], "relaxed_in": "r²SCAN+rVV10", "before_relaxation": {"source": "a calculated one from the Alexandria database", "space_group": "P2_1/m", "cell": {"a": 8.955, "b": 4.485, "c": 9.46, "beta": 95.3}, "sites": [["Pb", "2e", 0.1623, 0.25, 0.1582], ["In", "2e", 0.624, 0.25, 0.3084], ["Br", "2e", 0.0823, 0.25, 0.8272], ["Br", "2e", 0.3011, 0.25, 0.458], ["Br", "2e", 0.6228, 0.25, 0.8876]]}}, "notes_on_the_results": {"notes": ["Through its 6 Br, Pb shares a face with 1 In, edges with 4 Pb and 1 In, and corners with 8 In. Through its 7 Br, In shares faces with 1 Pb and 2 In, edges with 1 Pb and 2 In, and corners with 8 Pb.", "Another structure of this formula, one built by analogy with a form of PbInCl₃, in space group Cmcm, lies 21 meV per atom below the crystal. That structure has a formation energy of −0.910 eV per atom and 33.8 Å³ per atom, and is listed with 10 atoms in its primitive cell. On its own mesh of k-points, that structure's gap is 2.3 eV in r²SCAN+rVV10.", "No moments survive from a start with parallel spins.", "The band gap is indirect, from a point near k = (0.05, 0, 0.23) to a point near k = (0.07, 0, −0.4). At their nearest, the two edges' k-points lie 0.14 Å⁻¹ apart. The least direct gap lies at a point near k = (0.07, 0, −0.29). Here k is in the reciprocal axes of the conventional cell."], "on_the_method": {"known_error": "On compounds with a large volume per atom in our tests, it missed measured formation enthalpies by 0.06 eV per atom and volumes by 1.7% on average. Its competing phases and elements may have used any of our builds. Put on one zero, their energies agreed within 0.13 meV per atom in nine of ten, but about one magnetic run in fifty ended in another state."}}, "run_times": {"relaxation_and_ground_state": ["The learned potential PET-MAD, first guess at the structure, which DFT may not use (10 atoms): 11 s on 4 vCPUs (AMD EPYC).", "r²SCAN+rVV10 single point, 2 runs (10 atoms, 24 k-points): 5 s and 8 s (spin-polarised) on 4 vCPUs (AMD EPYC).", "r²SCAN+rVV10 relaxation, 2 runs (10 atoms): 6 s (108 k-points, 2 steps) and 11 s (24 k-points, 9 steps) on 16 vCPUs (Intel Xeon).", "r²SCAN+rVV10 single point with band energies, 3 runs (10 atoms, 32 k-points): from 7 s (bands at 33 k-points) to 12 s (bands at 85 k-points) on 16 vCPUs (Intel Xeon), summing to 29 s.", "r²SCAN+rVV10+SOC single point with band energies, 2 runs (10 atoms, 24 k-points): 10 s (bands at 17 k-points) and 11 s (with a search for the band edges over many further k-points) on 16 vCPUs (Intel Xeon).", "Together these used 19 vCPU-minutes."]}}